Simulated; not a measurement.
{"title": "Si₃H₈(g) + H* → SiH₃* + Si₂H₆(g), at a surface Si atom at a step's edge on H-covered Si(001)-2×1 with unrebonded SB steps", "sort": "exchange with a surface group", "process": "epitaxy on Si from the vapour, or its doping, pretreatment or contamination", "equation": "Si₃H₈(g) + H* → SiH₃* + Si₂H₆(g)", "surface": "H-covered Si(001)-2×1 with unrebonded SB steps: a strip of the top layer, three dimers long, that repeats every eight surface spacings. The steps cross its dimer rows, and each atom of their edges keeps a dangling bond. Each dangling bond bears H. The site is a surface Si atom at a step's edge. In the equation, * marks a group on the surface.", "molecules": ["trisilane"], "series": [{"series": "exchange with a surface group, as the face changes (reaction: Si₃H₈(g) + H* → SiH₃* + Si₂H₆(g); crystal: Si; cover of the other sites: H)", "what_changes": "the face", "here": "(001)-2×1 with unrebonded SB steps, at a surface Si atom at a step's edge"}, {"series": "exchange with a surface group, as the reaction changes (crystal: Si; face: (001)-2×1 with unrebonded SB steps; cover of the other sites: H; at a surface Si atom at a step's edge)", "what_changes": "the reaction", "here": "Si₃H₈(g) + H* → SiH₃* + Si₂H₆(g)"}], "method": {"slab": "The slab has 7 atomic layers, and was built at the bulk's r²SCAN+rVV10 lattice constants. Its lowest two layers are held, as is the underside's ending of H. The top's reconstruction and cover were chosen, and weren't tested against others. For this record DFT relaxed all but the 128 held atoms of the slab's 304 (Si₂₀₄H₁₀₀), in a periodic cell of 15.37 by 30.75 Å at 90° (4.73 nm²) that is 27.5 Å high.", "dft": "Plane-wave PAW DFT in our DFT code, with a cutoff of 510 eV (around which the plane waves fade out), the single k-point (0.25, 0.25), Gaussian smearing of 0.02 eV and a dipole correction. Each gas is one molecule in a box, at the same cutoff. Structures were converged on r²SCAN+rVV10's own forces, to 0.03 eV/Å unless a doubt says otherwise, by our optimiser, in which a learned potential only chooses the next point. Each energy is then a single point with a search for lower electronic states, magnetic ones included. The values in HSE06-D3(BJ), rev-vdW-DF2, RPBE and ωB97M-V are such single points on r²SCAN+rVV10's structures, and not those methods' own minima or saddles. RPBE has no dispersion term, so can put a state that dispersion binds, as it does a large adsorbed molecule, far too high.", "search": "Paths were searched with the potential PET-MAD (PET-MAD-S 1.6, learned from r²SCAN without spin), with D3(BJ) added. From 2 choices of reacting atoms it relaxed 112 poses with the bonds half made, tried to climb from 16 of them to saddles, and drove the bonds from 10 other starts, and found 15 paths, repeats included. The choices were of these sorts: the two bonds swap partners; the molecule's Si atom gives one of its own H atoms to the leaving group, and takes the surface's. 3 of the lowest paths were then tried in DFT. The record gives one that runs downhill from the gas if there is one, and otherwise the lowest, preferring those without side reactions. Each saddle has a negative curvature in DFT, and was followed down on both sides. A lower path, or another reaction altogether, may exist. Any barrier between the gas and the path's start wasn't searched for in DFT.", "clusters": "A value “on a cluster” is the slab's in ωB97M-V, plus the named method's less ωB97M-V's on H18Si7, which is cut from each structure around the reacting atoms, with H on its 8 cut bonds. A gas is its own cluster. Those runs are our DFT code's, all-electron and scalar-relativistic, with the functionals in x2c-TZVPPall with added diffuse functions, and with no counterpoise correction. CCSD(T) is on restricted Hartree–Fock orbitals, with a frozen core and frozen natural orbitals, in x2c-TZVPPall, and MP2 adds the step to x2c-QZVPPall with diffuse functions, without extrapolating. Whatever the cluster leaves out, such as most of a molecule's binding by dispersion, stays the hybrid's. As a test of the cut, the change from r²SCAN+rVV10 to ωB97M-V in the barrier differs by 0.00 eV between cluster and slab, or 0% of that value.", "zero_point_terms": "They are harmonic, from the vibrations of 17 atoms at and around the reacting bonds, with all the others held. Each is for r²SCAN+rVV10's own states, and needn't suit a method whose value is between others.", "warnings": "The optimiser's points go through the program's interface for dynamics, which can warn of a trajectory's energy whenever the search jumps to an unrelated structure. A real change of electronic state at a given structure shows against its single point, and is then listed as a doubt."}, "known_errors": ["This sort of step hasn't been checked against measurements. Where 17 of our saddles' energies from the gas were set against experiments, mostly for small molecules on silicon and metals, r²SCAN+rVV10 was off by 0.38 eV on average (70% of their mean size), and too low in 16. On the same structures the error was 0.30 eV (55%) in rev-vdW-DF2, 0.28 eV (51%) in RPBE.", "In 94 random steps of this kind, a second search with two to four times the tries found a path more than 0.1 eV lower, or one with no barrier, in 6, where barriers averaged 1.0 eV. Six slower ones hadn't ended, and neither search can find a mechanism that wasn't among its routes.", "On our structures, mostly of non-metals, VASP's single points repeated 133 of r²SCAN+rVV10's barriers to 0.008 eV on average (1% of their mean size), and 159 reaction energies to 0.012 eV (1%). A finer k-mesh moved such values by under 0.01 eV on average (under 1%), and by 0.17 eV at most.", "Energies are electronic ones, extrapolated to no smearing, with no zero-point, thermal or entropy terms and no spin–orbit coupling. They hold for this slab and coverage, and the slab's size wasn't varied for this case."], "reacting_bonds": {"site_and_mechanism": "the molecule's Si atom gives one of its own H atoms to the leaving group, and takes the surface's", "bonds_to_form": ["Si306–Si27", "Si306–H303", "H307–Si305"], "bonds_to_break": ["Si306–Si305", "Si306–H307", "Si27–H303"]}, "outcome": "Three saddles were found on the path.", "values": [{"quantity": "barrier", "definition": "The energy of saddle 2 less that of the path's start. It's the path's largest rise from a minimum to a later saddle. In CCSD(T) on a cluster, HSE06-D3(BJ), rev-vdW-DF2 and ωB97M-V, another of the path's saddles or minima gives a larger value, which is the one given.", "eV": {"r²SCAN+rVV10": 1.67, "CCSD(T) on a cluster": 1.81, "HSE06-D3(BJ)": 1.69, "rev-vdW-DF2": 1.54, "RPBE": 1.67, "ωB97M-V": 1.74}, "agreement": "The slab's 4 methods with dispersion span 0.20 eV, or 12% of r²SCAN+rVV10's value.", "zero_point_term_to_add_eV": {"r²SCAN+rVV10": -0.04}}, {"quantity": "saddle's energy from the gas", "definition": "The energy of saddle 2 less that of the reactants apart. It's negative where the saddle lies below the gas's level. In CCSD(T) on a cluster, HSE06-D3(BJ), rev-vdW-DF2 and ωB97M-V, another of the path's saddles or minima gives a larger value, which is the one given.", "eV": {"r²SCAN+rVV10": 1.32, "CCSD(T) on a cluster": 1.32, "HSE06-D3(BJ)": 1.16, "rev-vdW-DF2": 1.18, "RPBE": 2.04, "ωB97M-V": 1.25}, "agreement": "The slab's 4 methods with dispersion agree on the sign, and span 0.16 eV, or 12% of r²SCAN+rVV10's value. RPBE, without dispersion, has the same sign as r²SCAN+rVV10.", "zero_point_term_to_add_eV": {"r²SCAN+rVV10": -0.01}}, {"quantity": "reverse barrier", "definition": "The energy of saddle 2 less that of the path's end. It's the largest such rise on the way back from the path's end. In CCSD(T) on a cluster, HSE06-D3(BJ), rev-vdW-DF2 and ωB97M-V, another of the path's saddles or minima gives a larger value, which is the one given.", "eV": {"r²SCAN+rVV10": 1.65, "CCSD(T) on a cluster": 1.81, "HSE06-D3(BJ)": 1.73, "rev-vdW-DF2": 1.55, "RPBE": 1.6, "ωB97M-V": 1.74}, "agreement": "The slab's 4 methods with dispersion span 0.19 eV, or 12% of r²SCAN+rVV10's value.", "zero_point_term_to_add_eV": {"r²SCAN+rVV10": -0.04}}, {"quantity": "largest rise", "definition": "Each method's own largest rise from one state to a later one, between the reactants and the products, among the states that it calculated. In r²SCAN+rVV10 it's from the path's start to saddle 2.", "eV": {"r²SCAN+rVV10": 1.67, "CCSD(T) on a cluster": 1.81, "HSE06-D3(BJ)": 1.69, "rev-vdW-DF2": 1.54, "RPBE": 2.04, "ωB97M-V": 1.74}, "agreement": "The slab's 4 methods with dispersion span 0.20 eV, or 12% of r²SCAN+rVV10's value.", "zero_point_term_to_add_eV": {"r²SCAN+rVV10": -0.04}}, {"quantity": "adsorption energy", "definition": "The energy of the path's start less that of the reactants apart. It's negative where the gas binds, before it reacts. Only places near the reacting sites were searched.", "eV": {"r²SCAN+rVV10": -0.35, "CCSD(T) on a cluster": -0.49, "HSE06-D3(BJ)": -0.53, "rev-vdW-DF2": -0.37, "RPBE": 0.37, "ωB97M-V": -0.49}, "agreement": "The slab's 4 methods with dispersion agree on the sign, and span 0.18 eV, or 51% of r²SCAN+rVV10's value. RPBE, without dispersion, has the opposite sign to r²SCAN+rVV10.", "zero_point_term_to_add_eV": {"r²SCAN+rVV10": 0.03}}, {"quantity": "reaction energy", "definition": "The energy of the products apart less that of the reactants apart. It's negative where the step releases energy. The surface after was relaxed from this path's end, and may not be in its lowest form.", "eV": {"r²SCAN+rVV10": -0.08, "CCSD(T) on a cluster": -0.15, "HSE06-D3(BJ)": -0.19, "rev-vdW-DF2": -0.09, "RPBE": 0.25, "ωB97M-V": -0.15}, "agreement": "The slab's 4 methods with dispersion agree on the sign, and span 0.11 eV. RPBE, without dispersion, has the opposite sign to r²SCAN+rVV10.", "zero_point_term_to_add_eV": {"r²SCAN+rVV10": 0.01}}, {"quantity": "reaction energy before anything leaves", "definition": "The energy of the path's end less that of the reactants apart.", "eV": {"r²SCAN+rVV10": -0.34, "CCSD(T) on a cluster": -0.5, "HSE06-D3(BJ)": -0.57, "rev-vdW-DF2": -0.37, "RPBE": 0.43, "ωB97M-V": -0.49}, "agreement": "The slab's 4 methods with dispersion agree on the sign, and span 0.23 eV, or 68% of r²SCAN+rVV10's value. RPBE, without dispersion, has the opposite sign to r²SCAN+rVV10.", "zero_point_term_to_add_eV": {"r²SCAN+rVV10": 0.04}}, {"quantity": "desorption energy of what leaves", "definition": "The energy of the products apart less that of the path's end. It includes the surface's relaxation afterwards, and no barrier to it was searched for.", "eV": {"r²SCAN+rVV10": 0.26, "CCSD(T) on a cluster": 0.35, "HSE06-D3(BJ)": 0.38, "rev-vdW-DF2": 0.28, "RPBE": -0.19, "ωB97M-V": 0.35}, "agreement": "The slab's 4 methods with dispersion agree on the sign, and span 0.12 eV, or 46% of r²SCAN+rVV10's value. RPBE, without dispersion, has the opposite sign to r²SCAN+rVV10.", "zero_point_term_to_add_eV": {"r²SCAN+rVV10": -0.02}}], "rate_constants": {"about": "log₁₀ of rates in s⁻¹ over one saddle at one site, by harmonic transition-state theory. Each takes its method's energies, and r²SCAN+rVV10's quantum vibrations of the atoms that the zero-point terms cover, with those under 50 cm⁻¹ raised to that. The spread is that of the methods with dispersion. It isn't the whole error, since tunnelling, other paths, anharmonic motion and the other atoms' entropy are left out. None is given where a barrier is too low for the theory, or from a molecule that the method binds by under 3kT. They haven't been checked against measurements, and aren't rates of growth or etching.", "tables": [{"of": "From the gas over saddle 2. It's for a free site and an ideal gas at 1 Torr, and holds while adsorbed molecules mostly desorb again. None is given where they would mostly fill the site. In HSE06-D3(BJ) and ωB97M-V another saddle or minimum gives a larger rise, so there the step is probably slower.", "rates": [{"celsius": 400, "log10_per_second": {"r²SCAN+rVV10": -9.1, "CCSD(T) on a cluster": -9.0, "HSE06-D3(BJ)": -7.5, "rev-vdW-DF2": -8.0, "RPBE": -14.5, "ωB97M-V": -8.1}, "spread_in_decades": 1.6}, {"celsius": 600, "log10_per_second": {"r²SCAN+rVV10": -6.7, "CCSD(T) on a cluster": -6.6, "HSE06-D3(BJ)": -5.4, "rev-vdW-DF2": -5.8, "RPBE": -10.8, "ωB97M-V": -5.9}, "spread_in_decades": 1.3}, {"celsius": 800, "log10_per_second": {"r²SCAN+rVV10": -5.1, "CCSD(T) on a cluster": -5.0, "HSE06-D3(BJ)": -4.1, "rev-vdW-DF2": -4.4, "RPBE": -8.5, "ωB97M-V": -4.5}, "spread_in_decades": 1.0}, {"celsius": 1000, "log10_per_second": {"r²SCAN+rVV10": -4.0, "CCSD(T) on a cluster": -3.9, "HSE06-D3(BJ)": -3.2, "rev-vdW-DF2": -3.4, "RPBE": -6.8, "ωB97M-V": -3.5}, "spread_in_decades": 0.8}]}, {"of": "From the path's start over saddle 2. The molecule can desorb instead, so this doesn't rank gases by how readily they react. In HSE06-D3(BJ) and ωB97M-V another saddle or minimum gives a larger rise, so there the step is probably slower.", "rates": [{"celsius": 400, "log10_per_second": {"r²SCAN+rVV10": 0.3, "CCSD(T) on a cluster": -0.7, "HSE06-D3(BJ)": 0.5, "rev-vdW-DF2": 1.3, "RPBE": null, "ωB97M-V": 0.2}, "spread_in_decades": 2.0}, {"celsius": 600, "log10_per_second": {"r²SCAN+rVV10": 3.1, "CCSD(T) on a cluster": 2.4, "HSE06-D3(BJ)": 3.2, "rev-vdW-DF2": 3.8, "RPBE": null, "ωB97M-V": 3.0}, "spread_in_decades": 1.4}, {"celsius": 800, "log10_per_second": {"r²SCAN+rVV10": 4.8, "CCSD(T) on a cluster": 4.2, "HSE06-D3(BJ)": 5.0, "rev-vdW-DF2": 5.5, "RPBE": null, "ωB97M-V": 4.8}, "spread_in_decades": 1.3}, {"celsius": 1000, "log10_per_second": {"r²SCAN+rVV10": null, "CCSD(T) on a cluster": 5.5, "HSE06-D3(BJ)": 6.1, "rev-vdW-DF2": 6.6, "RPBE": null, "ωB97M-V": 6.0}}]}, {"of": "Backwards from the path's end over saddle 2. The molecule can desorb instead, so this doesn't rank gases by how readily they react. In HSE06-D3(BJ) and ωB97M-V another saddle or minimum gives a larger rise, so there the step is probably slower.", "rates": [{"celsius": 400, "log10_per_second": {"r²SCAN+rVV10": 0.0, "CCSD(T) on a cluster": -1.0, "HSE06-D3(BJ)": -0.2, "rev-vdW-DF2": 0.9, "RPBE": null, "ωB97M-V": -0.1}, "spread_in_decades": 1.9}, {"celsius": 600, "log10_per_second": {"r²SCAN+rVV10": 2.8, "CCSD(T) on a cluster": 2.0, "HSE06-D3(BJ)": 2.6, "rev-vdW-DF2": 3.4, "RPBE": null, "ωB97M-V": 2.7}, "spread_in_decades": 1.4}, {"celsius": 800, "log10_per_second": {"r²SCAN+rVV10": null, "CCSD(T) on a cluster": 3.8, "HSE06-D3(BJ)": 4.4, "rev-vdW-DF2": null, "RPBE": null, "ωB97M-V": 4.4}}, {"celsius": 1000, "log10_per_second": {"r²SCAN+rVV10": null, "CCSD(T) on a cluster": null, "HSE06-D3(BJ)": 5.6, "rev-vdW-DF2": null, "RPBE": null, "ωB97M-V": null}}]}]}, "notes": ["HSE06-D3(BJ)'s values are less sure, since the program warned of saddle 2 (dispersion reference change)."], "states": {"about": "All of these are r²SCAN+rVV10's, unless a key names another method. An atom's number is its place in the cell, and a bonded neighbour is any atom within about 1.3 times the sum of the covalent radii, which at a saddle can be a mere contact. Energies count from the surface before the step, with any arriving gas far away. An imaginary wavenumber is from DFT's curvature along a direction that the optimiser's model gave, so its size is a lower limit. Stiff vibrations are the harmonic ones above 1300 cm⁻¹, of the atoms around the reacting bonds alone. Bader's charges are left out where their basins were doubtful, and on a slab with covalent bonds between like atoms, where their signs can mislead. Löwdin's are on another scale, and are too positive by the electrons that their orbitals miss, as their mean shows. A slab's gap and edges are those of the whole thin slab at its k-points, surface states and underside included, so they aren't the material's own. Those points omit Γ, so they can overstate even the slab's gap, and serve only to compare states. Where a molecule has no bound empty level, its LUMO is a state of its box. The dipole is the whole cell's, and is positive where its positive end is on top.", "in_order": [{"state": "the surface before the step", "is": "a minimum", "lengths_Å": {"Si27–H303": 1.5}, "stiff_vibrations_per_cm": [2137, 2161], "bonded_neighbours_Å": {"Si27": "H303 1.50, Si59 2.34, Si3 2.36, Si58 2.36", "H303": "Si27 1.50"}, "loewdin_charges_e": {"Si27": 0.14, "H303": -0.05, "mean of all atoms": 0.04}, "gap_eV": {"r²SCAN+rVV10": 1.98, "HSE06-D3(BJ)": 2.43}, "band_edges_from_the_vacuum_eV": {"r²SCAN+rVV10": {"highest_filled": -5.4, "lowest_empty": -3.42}, "HSE06-D3(BJ)": {"highest_filled": -5.65, "lowest_empty": -3.22}}, "dipole_e_Å": 0.44}, {"state": "the arriving gas", "is": "a molecule of Si₃H₈", "lengths_Å": {"H307–Si305": 3.19, "Si306–Si305": 2.34, "Si306–H307": 1.48}, "stiff_vibrations_per_cm": [2191, 2198, 2209, 2213, 2217, 2218, 2220, 2222], "bonded_neighbours_Å": {"Si305": "H315 1.49, H314 1.49, Si306 2.34, Si310 2.34", "Si306": "H307 1.48, H309 1.49, H308 1.49, Si305 2.34", "H307": "Si306 1.48"}, "loewdin_charges_e": {"Si305": 0.24, "Si306": 0.4, "H307": -0.06, "mean of all atoms": 0.05}, "homo_lumo_gap_eV": {"r²SCAN+rVV10": 6.35, "HSE06-D3(BJ)": 6.88}}, {"state": "the path's start", "is": "a minimum", "energy_eV": -0.35, "lengths_Å": {"Si306–Si27": 4.17, "Si306–H303": 3.11, "H307–Si305": 3.23, "Si306–Si305": 2.34, "Si306–H307": 1.49, "Si27–H303": 1.49}, "bonded_neighbours_Å": {"Si27": "H303 1.49, Si59 2.34, Si3 2.36, Si58 2.37", "H303": "Si27 1.49", "Si305": "H315 1.49, H314 1.49, Si306 2.34, Si310 2.34", "Si306": "H309 1.48, H308 1.49, H307 1.49, Si305 2.34", "H307": "Si306 1.49"}, "loewdin_charges_e": {"Si27": 0.13, "H303": -0.06, "Si305": 0.24, "Si306": 0.38, "H307": -0.07, "mean of all atoms": 0.04}, "gap_eV": {"r²SCAN+rVV10": 1.98, "HSE06-D3(BJ)": 2.43}, "dipole_e_Å": 0.48}, {"state": "saddle 1", "is": "a saddle", "energy_eV": 1.29, "lengths_Å": {"Si306–Si27": 3.83, "Si306–H303": 2.96, "H307–Si305": 2.05, "Si306–Si305": 2.52, "Si306–H307": 1.51, "Si27–H303": 1.5}, "angles_deg": {"Si305–Si306–Si27": 149, "H307–Si306–Si27": 148, "H303–Si27–Si306": 45, "Si305–Si306–H303": 131, "H307–Si306–H303": 167, "Si27–H303–Si306": 114, "Si306–Si305–H307": 37, "Si306–H307–Si305": 89}, "imaginary_wavenumber_per_cm": 397, "bonded_neighbours_Å": {"Si27": "H303 1.50, Si59 2.34, Si3 2.36, Si58 2.37", "H303": "Si27 1.50", "Si305": "H315 1.49, H314 1.49, Si310 2.34, Si306 2.52", "Si306": "H309 1.50, H308 1.50, H307 1.51, Si305 2.52", "H307": "Si306 1.51"}, "loewdin_charges_e": {"Si27": 0.13, "H303": -0.06, "Si305": 0.44, "Si306": 0.13, "H307": -0.02, "mean of all atoms": 0.04}, "gap_eV": {"r²SCAN+rVV10": 1.97, "HSE06-D3(BJ)": 2.43}, "dipole_e_Å": 0.47}, {"state": "intermediate 1", "is": "a minimum", "energy_eV": 1.29, "lengths_Å": {"Si306–Si27": 3.75, "Si306–H303": 2.91, "H307–Si305": 1.9, "Si306–Si305": 2.53, "Si306–H307": 1.54, "Si27–H303": 1.5}}, {"state": "saddle 2", "is": "a saddle", "energy_eV": 1.32, "lengths_Å": {"Si306–Si27": 3.12, "Si306–H303": 2.48, "H307–Si305": 1.65, "Si306–Si305": 2.75, "Si306–H307": 1.62, "Si27–H303": 1.51}, "angles_deg": {"Si305–Si306–Si27": 164, "H307–Si306–Si27": 158, "H303–Si27–Si306": 52, "Si305–Si306–H303": 139, "H307–Si306–H303": 171, "Si27–H303–Si306": 100, "Si306–Si305–H307": 32, "Si306–H307–Si305": 114}, "imaginary_wavenumber_per_cm": 52, "bonded_neighbours_Å": {"Si27": "H303 1.51, Si59 2.35, Si3 2.36, Si58 2.37", "H303": "Si27 1.51", "Si305": "H315 1.49, H314 1.49, H307 1.65, Si310 2.33, Si306 2.75", "Si306": "H309 1.51, H308 1.51, H307 1.62, Si305 2.75", "H307": "Si306 1.62, Si305 1.65"}, "loewdin_charges_e": {"Si27": 0.13, "H303": -0.06, "Si305": 0.47, "Si306": 0.12, "H307": -0.04, "mean of all atoms": 0.04}, "gap_eV": {"r²SCAN+rVV10": 1.96, "HSE06-D3(BJ)": 2.41}, "dipole_e_Å": 0.61}, {"state": "intermediate 2", "is": "a minimum", "energy_eV": 1.27, "lengths_Å": {"Si306–Si27": 2.48, "Si306–H303": 1.8, "H307–Si305": 1.51, "Si306–Si305": 3.51, "Si306–H307": 2.21, "Si27–H303": 1.61}}, {"state": "saddle 3", "is": "a saddle", "energy_eV": 1.27, "lengths_Å": {"Si306–Si27": 2.38, "Si306–H303": 1.68, "H307–Si305": 1.49, "Si306–Si305": 4.11, "Si306–H307": 2.85, "Si27–H303": 1.73}, "angles_deg": {"Si305–Si306–Si27": 166, "H307–Si306–Si27": 158, "H303–Si27–Si306": 45, "Si305–Si306–H303": 136, "H307–Si306–H303": 149, "Si27–H303–Si306": 88, "Si306–Si305–H307": 26, "Si306–H307–Si305": 141}, "imaginary_wavenumber_per_cm": 92, "bonded_neighbours_Å": {"Si27": "H303 1.73, Si3 2.36, Si58 2.37, Si306 2.38, Si59 2.39", "H303": "Si306 1.68, Si27 1.73", "Si305": "H315 1.48, H314 1.49, H307 1.49, Si310 2.34", "Si306": "H309 1.50, H308 1.50, H303 1.68, Si27 2.38", "H307": "Si305 1.49"}, "loewdin_charges_e": {"Si27": 0.18, "H303": 0.01, "Si305": 0.39, "Si306": 0.14, "H307": -0.09, "mean of all atoms": 0.04}, "gap_eV": {"r²SCAN+rVV10": 1.79, "HSE06-D3(BJ)": 2.21}, "dipole_e_Å": 0.45}, {"state": "the path's end", "is": "a minimum", "energy_eV": -0.34, "lengths_Å": {"Si306–Si27": 2.35, "Si306–H303": 1.48, "H307–Si305": 1.48, "Si306–Si305": 4.63, "Si306–H307": 3.67, "Si27–H303": 3.25}, "bonded_neighbours_Å": {"Si27": "Si306 2.35, Si59 2.36, Si3 2.36, Si58 2.37", "H303": "Si306 1.48", "Si305": "H307 1.48, H315 1.49, H314 1.49, Si310 2.34", "Si306": "H303 1.48, H309 1.49, H308 1.49, Si27 2.35", "H307": "Si305 1.48"}, "loewdin_charges_e": {"Si27": -0.01, "H303": -0.06, "Si305": 0.38, "Si306": 0.39, "H307": -0.07, "mean of all atoms": 0.04}, "gap_eV": {"r²SCAN+rVV10": 1.97, "HSE06-D3(BJ)": 2.43}, "dipole_e_Å": 0.42}, {"state": "the surface after the step", "is": "a minimum", "lengths_Å": {"Si306–Si27": 2.35, "Si306–H303": 1.49, "Si27–H303": 3.25}, "stiff_vibrations_per_cm": [2159, 2193, 2206, 2221], "bonded_neighbours_Å": {"Si27": "Si306 2.35, Si59 2.36, Si3 2.36, Si58 2.37", "H303": "Si306 1.49", "Si306": "H309 1.48, H303 1.49, H308 1.49, Si27 2.35"}, "loewdin_charges_e": {"Si27": -0.02, "H303": -0.06, "Si306": 0.4, "mean of all atoms": 0.04}, "gap_eV": {"r²SCAN+rVV10": 1.97, "HSE06-D3(BJ)": 2.43}, "band_edges_from_the_vacuum_eV": {"r²SCAN+rVV10": {"highest_filled": -5.4, "lowest_empty": -3.43}, "HSE06-D3(BJ)": {"highest_filled": -5.66, "lowest_empty": -3.23}}, "dipole_e_Å": 0.42}, {"state": "the leaving gas", "is": "a molecule of Si₂H₆", "lengths_Å": {"H307–Si305": 1.48}, "stiff_vibrations_per_cm": [2209, 2216, 2216, 2218, 2226, 2226], "bonded_neighbours_Å": {"Si305": "H307 1.48, H314 1.48, H315 1.48, Si310 2.33", "H307": "Si305 1.48"}, "loewdin_charges_e": {"Si305": 0.4, "H307": -0.07, "mean of all atoms": 0.05}, "homo_lumo_gap_eV": {"r²SCAN+rVV10": 7.19, "HSE06-D3(BJ)": 7.48}}]}, "structures": {"about": "Positions in Å of the reacting groups and the atoms that hold them, with the vacuum along +z. The slab is periodic in its plane, so two bonded atoms may be printed a cell apart. The minima and saddles are r²SCAN+rVV10's.", "the path's start": "Si3 8.41 15.39 15.00; Si27 7.78 13.48 13.76; Si58 5.77 13.47 12.51; Si59 9.62 13.39 12.32; H303 7.86 12.26 14.61; Si305 4.76 9.76 18.01; Si306 5.89 11.47 16.88; H307 5.33 12.82 17.15; H308 7.32 11.46 17.28; H309 5.80 11.21 15.42; Si310 5.74 7.74 17.37; H311 5.04 6.56 17.93; H312 5.73 7.64 15.89; H313 7.16 7.72 17.82; H314 4.89 9.94 19.48; H315 3.31 9.77 17.67", "saddle 1": "Si3 8.41 15.37 15.00; Si27 7.78 13.47 13.76; Si58 5.76 13.47 12.51; Si59 9.62 13.39 12.32; H303 7.86 12.23 14.59; Si305 4.84 10.09 17.94; Si306 5.88 12.07 16.78; H307 4.66 12.12 17.67; H308 6.90 11.44 17.69; H309 5.52 11.00 15.81; Si310 5.95 8.10 17.42; H311 5.42 6.96 18.21; H312 5.76 7.79 15.97; H313 7.40 8.24 17.68; H314 4.88 10.31 19.41; H315 3.41 9.98 17.54", "saddle 2": "Si3 8.42 15.38 15.01; Si27 7.77 13.48 13.78; Si58 5.76 13.46 12.52; Si59 9.61 13.40 12.32; H303 7.94 12.21 14.57; Si305 4.57 10.83 17.85; Si306 6.04 12.43 16.16; H307 4.76 12.31 17.15; H308 7.03 11.91 17.19; H309 5.74 11.12 15.46; Si310 5.82 8.87 17.70; H311 5.27 7.86 18.64; H312 5.75 8.32 16.32; H313 7.23 9.15 18.06; H314 4.53 11.34 19.24; H315 3.18 10.63 17.37", "saddle 3": "Si3 8.45 15.47 15.02; Si27 7.68 13.59 13.82; Si58 5.73 13.49 12.48; Si59 9.57 13.37 12.37; H303 8.00 11.98 14.41; Si305 4.56 9.86 18.05; Si306 6.83 12.23 15.58; H307 4.93 11.14 17.40; H308 7.85 11.69 16.54; H309 6.13 11.05 15.00; Si310 5.95 8.10 17.36; H311 5.60 6.88 18.13; H312 5.76 7.81 15.92; H313 7.38 8.43 17.60; H314 4.69 10.03 19.52; H315 3.14 9.56 17.74", "the path's end": "Si3 8.41 15.45 14.97; Si27 7.72 13.52 13.82; Si58 5.76 13.51 12.49; Si59 9.59 13.35 12.39; H303 8.45 11.47 16.23; Si305 3.95 9.74 17.87; Si306 7.25 12.09 15.62; H307 4.09 11.03 17.14; H308 6.61 12.98 16.63; H309 6.26 11.04 15.27; Si310 5.75 8.31 17.43; H311 5.65 7.11 18.30; H312 5.76 7.86 16.01; H313 7.04 9.00 17.71; H314 3.90 10.03 19.32; H315 2.67 9.10 17.47"}, "run_times": ["relaxations with the learned potential PET-MAD and D3(BJ) (304 atoms): 45 s on 8 vCPUs (AMD EPYC).", "search for the step's paths with the learned potential PET-MAD and D3(BJ) (315 atoms): 7,935 s on 16 vCPUs (AMD EPYC).", "r²SCAN+rVV10 relaxation in our DFT code, with the learned potential PET-MAD choosing the steps, 5 runs (304 to 315 atoms): 172 to 345 s each on 16 vCPUs (AMD EPYC, Intel Xeon).", "a run of our DFT code that needed more memory, 15 runs (304 to 315 atoms): 141 to 2,634 s each on 16 vCPUs (AMD EPYC, Intel Xeon).", "r²SCAN+rVV10 single point in our DFT code, with a search for lower electronic states, 12 runs (304 to 315 atoms): 223 to 404 s each on 32 vCPUs (AMD EPYC, Intel Xeon).", "r²SCAN+rVV10 relaxation of a molecule in our DFT code, with the learned potential PET-MAD choosing the steps, 2 runs (8 to 11 atoms): 22 to 35 s each on 8 vCPUs (AMD EPYC).", "r²SCAN+rVV10 single point of a molecule in our DFT code, with a search for lower electronic states, 2 runs (8 to 11 atoms): 31 to 54 s each on 8 vCPUs (AMD EPYC, Intel Xeon).", "r²SCAN+rVV10 search for saddles and their ends in our DFT code, with the learned potential PET-MAD choosing the steps (315 atoms): 7,437 s on 16 vCPUs (Intel Xeon).", "rev-vdW-DF2 single point of a molecule in our DFT code, with a search for lower electronic states, 2 runs (8 to 11 atoms): 13 to 37 s each on 8 vCPUs (AMD EPYC, Intel Xeon).", "RPBE single point of a molecule in our DFT code, with a search for lower electronic states, 2 runs (8 to 11 atoms): 8 to 19 s each on 8 vCPUs (AMD EPYC, Intel Xeon).", "HSE06-D3(BJ) single point of a molecule in our DFT code, with a search for lower electronic states, 2 runs (8 to 11 atoms): 25 to 28 s each on 8 vCPUs (AMD EPYC).", "ωB97M-V single point of a molecule in our DFT code, with a search for lower electronic states, 2 runs (8 to 11 atoms): 118 to 163 s each on 8 vCPUs (Intel Xeon).", "rev-vdW-DF2 single point in our DFT code, with a search for lower electronic states (304 atoms): 209 s on 32 vCPUs (Intel Xeon).", "RPBE single point in our DFT code, with a search for lower electronic states (304 atoms): 386 s on 16 vCPUs (AMD EPYC).", "HSE06-D3(BJ) single point in our DFT code, with a search for lower electronic states (304 atoms): 48 s on one H100.", "ωB97M-V single point in our DFT code, with a search for lower electronic states (304 atoms): 264 s on one H200.", "rev-vdW-DF2 single points on 6 structures in our DFT code, with a search for lower electronic states (315 atoms): 1,304 s on 32 vCPUs (AMD EPYC).", "RPBE single points on 6 structures in our DFT code, with a search for lower electronic states (315 atoms): 894 s on 32 vCPUs (AMD EPYC).", "HSE06-D3(BJ) single points on 6 structures in our DFT code, with a search for lower electronic states (315 atoms): 300 s on one H200.", "ωB97M-V single points on 6 structures in our DFT code, with a search for lower electronic states (315 atoms): 1,720 s on one H200.", "r²SCAN+rVV10 force constants by finite differences in our DFT code, 7 runs (304 to 315 atoms): 2,749 to 6,616 s each on 16 vCPUs (AMD EPYC, Intel Xeon).", "r²SCAN+rVV10 force constants by finite differences in our DFT code, 2 runs (8 to 11 atoms): 167 to 328 s each on 8 vCPUs (AMD EPYC).", "single points of a molecule or a capped cluster in HSE06-D3(BJ), ωB97M-V, r²SCAN+rVV10, in a triple-zeta basis, in our DFT code, 9 runs (8 to 25 atoms): 4 to 23 s each on 8 vCPUs (AMD EPYC).", "CCSD(T) of a molecule or a capped cluster in a triple-zeta basis, with MP2 in a quadruple-zeta one, in our DFT code, 4 runs (8 to 17 atoms): 12 to 100 s each on 8 vCPUs (AMD EPYC, Intel Xeon).", "CCSD(T) of a molecule or a capped cluster in a triple-zeta basis, with MP2 in a quadruple-zeta one, in our DFT code, 5 runs (25 atoms): 148 to 181 s each on 16 vCPUs (AMD EPYC)."]}